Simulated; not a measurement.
{"material": "Sc2Os5B4", "space_group": "Pbam (55)", "method": "Plane-wave PAW DFT in our DFT code, on a perfect, fully ordered crystal, which may really be disordered, or stable only at another pressure or temperature. The main method, r²SCAN, relaxed it at 0 K within its space group, and searched its primitive cell for a lower electronic or magnetic state. Its Fermi surface is in r²SCAN, PBEsol, LAK (the meta-GGA of Lebeda, Aschebrock and Kümmel), HSE06 and r²SCAN with spin–orbit coupling, all from that structure and any moments, with no further search. Spin–orbit coupling is left out unless it's named. The interpolated bands were cut into sheets at a row of energies, for a thermal mean at 295 K, and Chambers's formula was summed over the electrons' semiclassical orbits on them, without magnetic breakdown. Except in any section on phonons, the scattering isn't calculated. Every state is assumed to have either the same mean free path λ or the same relaxation time, whose size then cancels from the weak-field Hall coefficient. In r²SCAN with spin–orbit coupling the sheets are the program's coarser ones, since the run with the usual ones failed. The Hall tensors for assumed scattering in r²SCAN with spin–orbit coupling, at 295 K, and any bands' parts of them, come instead from further runs, in which our own code summed the weak-field limit of Chambers's formula over the sheets' triangles, with no orbits. Those sheets were cut at the usual accuracy, though in r²SCAN with spin–orbit coupling without the program's optional refinement.", "definitions": "The Hall tensor R is that of E = (R B) × J, and is negative for electrons. Its mean is a third of its trace. The Hall density is 1/|eR|, from that mean, and counts the carriers only for a single round pocket. ρλ is the resistivity times an equal path, and its mean is that of the mean conductivity. The Hall mobility is the size of the mean R over the mean resistivity, so in an anisotropic metal it mixes directions. It's left out where the anisotropy is extreme, or puts it above the mobility for every choice of axes. The ballistic conductance is per area of the named plane. x lies along a, y in the plane of a and b, and z at right angles to both.", "tests": "Our tests, as shares of a Hall tensor's largest component (or of 0.5e-10 m³/C, if that is more), for assumed scattering: in the main method, finer meshes and sheets moved about 4,000 metals' tensors at 0 K by a median 0.3%, about one in 100 by over 10%, and the worst by 56%. Our own sum over the triangles stands in for the orbits where the usual sheets failed, where ρλ differs over tenfold between directions, or where the tensors at 0 and 295 K lie very far apart. In PBEsol, VASP with BoltzTraP2 repeated 131 cells of up to 8 atoms within a median 2.5% for equal paths and 5% for equal times, though a tenth were over about 20% off, and the worst 73%. The finer settings moved the mean transverse magnetoresistance at 100 T nm by a median 0.3% of itself and up to 20%, where it's over 0.001%. HSE06's k-mesh is twice as coarse as the others', and neither it nor the phonons' meshes were tested.", "lab_check": "Our Hall coefficients missed their lab check, which was fixed beforehand for equal paths. In 15 nonmagnetic compounds at room temperature, two of them silicides and none an aluminide, the main method's differed from the measured ones by a median 59%, with one sign wrong, and 5 of 14 elements' signs were wrong too. For equal times the compounds' differed by 57%, with no sign wrong. With the phonons' own scattering they differed by 39%, with no sign wrong, in the 14 that gave a value. Most of the measurements are of films or were read off figures, and three doubtful ones were left out. Other studies of three of our worst misses, which we looked for only afterwards, differ from those used by up to tenfold and lie nearer to ours, so these figures may overstate our errors up to twofold.", "doubts": ["Some of these results are doubtful; see the notes after them."], "with_the_phonons'_scattering": "Its phonons weren't calculated, so its stability is unchecked too.", "Hall_coefficient_at_295_K_for_assumed_scattering_1e-10_m3_C": {"r²SCAN": {"equal_mean_free_paths": {"field along a": 10.9, "field along b": -32.0, "field along c": -12.2, "mean": -11.1}, "equal_relaxation_times": {"field along a": 5.59, "field along b": -31.7, "field along c": -13.7, "mean": -13.2}}, "PBEsol": {"equal_mean_free_paths": {"field along a": 5.78, "field along b": -26.3, "field along c": -9.02, "mean": -9.83}, "equal_relaxation_times": {"field along a": 2.3, "field along b": -26.8, "field along c": -11.8, "mean": -12.1}}, "LAK": {"equal_mean_free_paths": {"field along a": 19.4, "field along b": -42.8, "field along c": -18.9, "mean": -14.1}, "equal_relaxation_times": {"field along a": 7.38, "field along b": -45.8, "field along c": -21.8, "mean": -20.1}}, "HSE06": {"equal_mean_free_paths": {"field along a": 97.5, "field along b": -91.1, "field along c": -2.94, "mean": 1.15}, "equal_relaxation_times": {"field along a": 23.5, "field along b": -153.0, "field along c": -30.6, "mean": -53.3}}, "r²SCAN with spin–orbit coupling": {"equal_mean_free_paths": {"field along a": 12.3, "field along b": -29.0, "field along c": -9.39, "mean": -8.69}, "equal_relaxation_times": {"field along a": 9.22, "field along b": -27.9, "field along c": -9.63, "mean": -9.42}}}, "its_mean_for_equal_paths": {"sign": "The methods disagree on its sign.", "range_across_methods_1e-10_m3_C": 15.2, "as_percent_of_their_mean_size": 170.0, "equal_times_give_the_opposite_sign_in": ["HSE06"]}, "from_that_mean": {"r²SCAN": {"sign": "as of electrons", "Hall_density_1e22_per_cm3": 0.561, "Hall_density_per_atom": 0.0661, "Hall_mobility_for_each_nm_of_path_cm2_V_s": 2.07}, "PBEsol": {"sign": "as of electrons", "Hall_density_1e22_per_cm3": 0.635, "Hall_density_per_atom": 0.0748, "Hall_mobility_for_each_nm_of_path_cm2_V_s": 2.19}, "LAK": {"sign": "as of electrons", "Hall_density_1e22_per_cm3": 0.443, "Hall_density_per_atom": 0.0522, "Hall_mobility_for_each_nm_of_path_cm2_V_s": 2.09}, "r²SCAN with spin–orbit coupling": {"sign": "as of electrons", "Hall_density_1e22_per_cm3": 0.718, "Hall_density_per_atom": 0.0846, "Hall_mobility_for_each_nm_of_path_cm2_V_s": 1.6}}, "by_band_in_r²SCAN_for_equal_paths": {"about": "The bands near the Fermi level, upwards in energy, but for those with next to no part. Two that a screw axis sticks together on a face of the zone count as one.", "bands": [{"percent_of_the_conductivity": 54.4, "part_of_the_mean_Hall_coefficient_1e-10_m3_C": 13.0}, {"percent_of_the_conductivity": 45.5, "part_of_the_mean_Hall_coefficient_1e-10_m3_C": -24.0}, {"percent_of_the_conductivity": 0.1, "part_of_the_mean_Hall_coefficient_1e-10_m3_C": -0.083}]}, "magnetoresistance": {"about": "The rise of the resistivity in a field, in % and to no finer than 0.001, for equal paths. It depends only on the field times the path. A mean is over fields and currents along x, y and z. These values have no lab check.", "transverse_mean": {"r²SCAN": {"100 T nm": 0.86, "1000 T nm": 44.0}, "PBEsol": {"100 T nm": 0.79, "1000 T nm": 41.0}, "LAK": {"100 T nm": 1.1, "1000 T nm": 53.0}, "HSE06": {"100 T nm": 1.6, "1000 T nm": 84.0}, "r²SCAN with spin–orbit coupling": {"100 T nm": 2.2, "1000 T nm": 54.0}}, "longitudinal_mean": {"r²SCAN": {"100 T nm": 0.26, "1000 T nm": 9.4}, "PBEsol": {"100 T nm": 0.22, "1000 T nm": 7.9}, "LAK": {"100 T nm": 0.32, "1000 T nm": 11.0}, "HSE06": {"100 T nm": 0.77, "1000 T nm": 16.0}, "r²SCAN with spin–orbit coupling": {"100 T nm": 0.28, "1000 T nm": 4.9}}, "in_r²SCAN_at_100_T_nm": {"field along x": {"current along x": 0.54, "current along y": 1.3, "current along z": 0.91}, "field along y": {"current along x": 0.91, "current along y": 0.15, "current along z": 0.47}, "field along z": {"current along x": 1.1, "current along y": 0.49, "current along z": 0.084}}}, "Fermi_surface": {"r²SCAN": {"rho_lambda_1e-16_ohm_m2": {"along a": 97.7, "along b": 38.0, "along c": 52.0, "mean": 53.8}, "mean_speed_1e5_m_s": 2.86, "ballistic_conductance_1e15_S_m2": {"(001)": 0.139, "(100)": 0.0983, "(010)": 0.167, "(110)": 0.133, "(101)": 0.135, "(011)": 0.144, "(111)": 0.139}}, "PBEsol": {"rho_lambda_1e-16_ohm_m2": {"along a": 74.0, "along b": 32.3, "along c": 44.6, "mean": 44.9}, "mean_speed_1e5_m_s": 2.89, "ballistic_conductance_1e15_S_m2": {"(001)": 0.164, "(100)": 0.124, "(010)": 0.199, "(110)": 0.162, "(101)": 0.16, "(011)": 0.17, "(111)": 0.165}}, "LAK": {"rho_lambda_1e-16_ohm_m2": {"along a": 127.0, "along b": 47.2, "along c": 64.6, "mean": 67.3}, "mean_speed_1e5_m_s": 2.79, "ballistic_conductance_1e15_S_m2": {"(001)": 0.111, "(100)": 0.0765, "(010)": 0.135, "(110)": 0.106, "(101)": 0.108, "(011)": 0.115, "(111)": 0.112}}, "HSE06": {"rho_lambda_1e-16_ohm_m2": {"along a": 347.0, "along b": 108.0, "along c": 151.0, "mean": 160.0}, "mean_speed_1e5_m_s": 2.4, "ballistic_conductance_1e15_S_m2": {"(001)": 0.047, "(100)": 0.0296, "(010)": 0.0583, "(110)": 0.0444, "(101)": 0.0454, "(011)": 0.049, "(111)": 0.0472}}, "r²SCAN with spin–orbit coupling": {"rho_lambda_1e-16_ohm_m2": {"along a": 101.0, "along b": 40.4, "along c": 48.7, "mean": 54.4}, "mean_speed_1e5_m_s": 2.73, "ballistic_conductance_1e15_S_m2": {"(001)": 0.145, "(100)": 0.0966, "(010)": 0.16, "(110)": 0.128, "(101)": 0.14, "(011)": 0.148, "(111)": 0.143}}}, "at_0_K": {"Hall_coefficient_1e-10_m3_C": {"r²SCAN": {"equal_mean_free_paths": {"field along a": 11.1, "field along b": -34.5, "field along c": -13.6, "mean": -12.3}, "equal_relaxation_times": {"field along a": 6.21, "field along b": -32.2, "field along c": -12.1, "mean": -12.7}}, "PBEsol": {"equal_mean_free_paths": {"field along a": 6.1, "field along b": -27.7, "field along c": -9.86, "mean": -10.5}, "equal_relaxation_times": {"field along a": 2.65, "field along b": -27.5, "field along c": -11.1, "mean": -12.0}}, "LAK": {"equal_mean_free_paths": {"field along a": 20.2, "field along b": -45.9, "field along c": -21.4, "mean": -15.7}, "equal_relaxation_times": {"field along a": 8.29, "field along b": -47.0, "field along c": -19.3, "mean": -19.3}}, "HSE06": {"equal_mean_free_paths": {"field along a": 141.0, "field along b": -53.2, "field along c": 2.14, "mean": 30.0}, "equal_relaxation_times": {"field along a": 20.1, "field along b": -191.0, "field along c": -27.9, "mean": -66.3}}, "r²SCAN with spin–orbit coupling": {"equal_mean_free_paths": {"field along a": 12.5, "field along b": -32.1, "field along c": -10.7, "mean": -10.1}, "equal_relaxation_times": {"field along a": 10.5, "field along b": -28.2, "field along c": -6.47, "mean": -8.08}}}, "largest_change_of_a_component_with_finer_meshes_and_sheets_in_r²SCAN": {"equal_mean_free_paths": {"1e-10_m3_C": 0.03, "percent_of_the_largest_component": 0.1}, "equal_relaxation_times": {"1e-10_m3_C": 0.037, "percent_of_the_largest_component": 0.1}}}, "copper_calculated_likewise": {"Hall_coefficient_at_295_K_1e-10_m3_C": {"with_the_phonons'_scattering": {"r²SCAN": -0.399, "PBEsol": -0.389, "RPBE": -0.477}, "equal_mean_free_paths": {"r²SCAN": -0.357, "PBEsol": -0.358, "LAK": -0.35, "HSE06": -0.375}, "equal_relaxation_times": {"r²SCAN": -0.452, "PBEsol": -0.453, "LAK": -0.444, "HSE06": -0.472}}, "transverse_magnetoresistance_at_100_T_nm_percent": {"r²SCAN": 0.027, "PBEsol": 0.027, "LAK": 0.027, "HSE06": 0.028}}, "structure_in_r²SCAN": {"conventional_cell": {"lengths_A": [8.5113, 10.1046, 3.0123], "angles_deg": [90.0, 90.0, 90.0]}, "primitive_vectors_A": [[8.5113, 0.0, 0.0], [0.0, 10.1046, 0.0], [0.0, 0.0, 3.0123]], "fractional_sites": [["Sc", 0.156, 0.1806, 0.0], ["Sc", 0.844, 0.8194, 0.0], ["Sc", 0.344, 0.6806, 0.0], ["Sc", 0.656, 0.3194, 0.0], ["Os", 0.0, 0.0, 0.5], ["Os", 0.5, 0.5, 0.5], ["Os", 0.0959, 0.7382, 0.5], ["Os", 0.9041, 0.2618, 0.5], ["Os", 0.4041, 0.2382, 0.5], ["Os", 0.5959, 0.7618, 0.5], ["Os", 0.1588, 0.4521, 0.5], ["Os", 0.8412, 0.5479, 0.5], ["Os", 0.3412, 0.9521, 0.5], ["Os", 0.6588, 0.0479, 0.5], ["B", 0.0381, 0.5899, 0.0], ["B", 0.9619, 0.4101, 0.0], ["B", 0.4619, 0.0899, 0.0], ["B", 0.5381, 0.9101, 0.0], ["B", 0.1484, 0.8984, 0.0], ["B", 0.8516, 0.1016, 0.0], ["B", 0.3516, 0.3984, 0.0], ["B", 0.6484, 0.6016, 0.0]]}, "notes_on_the_results": {"doubts": ["In HSE06 its Fermi surface is small, so a slight shift of its bands or slight doping could change these values greatly.", "In r²SCAN its ρλ differs 2.6-fold between directions, so a polycrystal's Hall coefficient can lie far from this mean."]}, "run_times": ["r²SCAN relaxation of the crystal, with a search for lower electronic states, in our DFT code (22 atoms): 730 s on 32 vCPUs (Intel Xeon).", "r²SCAN Fermi sheets at 295 K, with their orbits in a magnetic field, in our DFT code (22 atoms): 121 s on 16 vCPUs (AMD EPYC).", "r²SCAN Fermi sheets at 0 K, with their orbits in a magnetic field, in our DFT code, 2 runs (22 atoms): 53 to 85 s each on 16 vCPUs (AMD EPYC, Intel Xeon).", "PBEsol Fermi sheets at 295 K, with their orbits in a magnetic field, in our DFT code (22 atoms): 71 s on 16 vCPUs (AMD EPYC).", "PBEsol Fermi sheets at 0 K, with their orbits in a magnetic field, in our DFT code (22 atoms): 51 s on 16 vCPUs (Intel Xeon).", "LAK Fermi sheets at 295 K, with their orbits in a magnetic field, in our DFT code (22 atoms): 90 s on 16 vCPUs (AMD EPYC).", "LAK Fermi sheets at 0 K, with their orbits in a magnetic field, in our DFT code (22 atoms): 177 s on 16 vCPUs (Intel Xeon).", "HSE06 Fermi sheets at 295 K, with their orbits in a magnetic field, in our DFT code (22 atoms): 259 s on 16 vCPUs (Intel Xeon).", "HSE06 Fermi sheets at 0 K, with their orbits in a magnetic field, in our DFT code (22 atoms): 139 s on 16 vCPUs (AMD EPYC).", "r²SCAN with spin–orbit coupling Fermi sheets at 295 K, with their orbits in a magnetic field, in our DFT code, in which at least one calculation stopped for want of memory: 699 s on 16 vCPUs (AMD EPYC).", "r²SCAN with spin–orbit coupling Fermi sheets at 295 K, with their orbits in a magnetic field, in our DFT code (22 atoms): 173 s on 16 vCPUs (Intel Xeon).", "r²SCAN with spin–orbit coupling Fermi sheets at 0 K, with their orbits in a magnetic field, in our DFT code (22 atoms): 494 s on 16 vCPUs (Intel Xeon).", "r²SCAN with spin–orbit coupling Fermi sheets at 295 K, for the sum over their triangles, in our DFT code (22 atoms): 241 s on 16 vCPUs (AMD EPYC)."]}